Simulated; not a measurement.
{"property": "core-level binding energies and their shifts (XPS)", "surface": "Si(100)-(2×1), with one Cl on each dimer atom", "species": "CF2 (difluorocarbene), after a reaction on the surface. Its C is bonded to 2 Si of the surface. It has gone into one of the slab's bonds. Within the slab 1 Si–Si bond opened.", "structure_from": "r²SCAN+rVV10 in our DFT code relaxed it, after a search with a learned potential. That search was for the whole adsorbate and met this product on the way, so other products may lie lower, and the barrier to it wasn't calculated. In that functional it lies at -2.28 eV from the clean slab and the free adsorbate.", "series": ["Core levels of the products of the adsorption of CFx on Si(100)-(2×1), with one Cl on each dimer atom, changing the number of F", "Core levels of the products of the adsorption of CF2 on the Cl-ended (100) faces of Si and Ge, changing the share of Ge", "Core levels of the products of the adsorption of CF2 on Si(100), changing how the surface is ended"], "slab": "The slab was cut from the bulk crystal, with 7 atomic layers and an H-capped back. The lowest 2 layers and their H are held. Here its cell has 56 Si, 16 H, 8 Cl, C and 2 F in all, on 1.18 nm², which makes 0.85 of the added species per nm².", "definition": "A binding energy is the energy that takes one electron out of that atom's core shell, with the other electrons relaxed and the nuclei held, as in the main line of an X-ray photoelectron spectrum (XPS). It counts from the clean face's vacuum level, with the substrate's own lines held where they are on the clean face, as spectra are aligned in practice. A measured spectrum counts from the sample's Fermi level, and so lies several eV lower, so it's the distances between the lines here, the substrate's included, that compare with one. A shift is this line less the other, so that a positive one is a higher binding energy. Its initial-state part is the change in the depth of the shell's Kohn–Sham level without a hole, and its final-state part is the rest, which is negative where the hole is better screened. Satellites, multiplets and vibrations are left out.", "method": "Plane-wave PAW DFT in VASP 6.6.1, in r²SCAN, HSE06 and PBEsol, all on that one structure, with a cutoff of 450 eV, real-space projectors, Gaussian smearing of 0.05 eV, a shifted 2×2 mesh, and the Coulomb kernel cut off across the vacuum. The PAW files are Si_GW, H, Cl_GW, C and F. Each energy is the difference of two self-consistent total energies, with and without the hole (ΔSCF). The hole is spherical and has no spin, and the rest of the core is frozen. The runs have no spin. The electron leaves the slab. Our own classical correction turns the thin slab, with a hole in every cell, into a thick solid with one hole. It treats the hole as a charge in a layered dielectric (after Komsa and Pasquarello, Phys. Rev. Lett. 110, 095505, 2013), whose permittivity is the slab's own answer to a field in r²SCAN. With a hole the bands' fillings are held, with few or no empty bands, so VASP's warnings of too few bands and of their order are expected. The energy is minimised until a step gains under 3 meV, or for at most 16 steps (twice, if those still gain over 30), in PBEsol from the ground state's orbitals, and then in each other functional from the last one's. That aims at the state which grows out of the ground state, though where the hole pulls an empty level down, electrons can drift into it. HSE06 took one point of that mesh, plus r²SCAN's change from there to the whole mesh. Charges are Bader's, from critic2, and count the hole's own. They're only a rough guide to a shift, since a hole makes its atom's basin swell, and the border between two atoms of one element moves easily. So a species' gain of Bader electrons overstates what the hole draws from the slab, most of all where its atom is bonded to the surface. A bond here is a distance within about 0.4 Å of the sum of two covalent radii.", "scale": "The calculation gives only differences, so each functional is made to match one measured line of each element, which no shift depends on: C 1s at 290.84 eV in CH4 gas (as given by Wang and Chong, 2025); F 1s at 694.31 eV in HF gas (as given by Beach, 1985); Si 2p3/2 at 107.1 eV in SiH4 gas (our estimate from the 107.3 eV that Ozaki et al., 2016 give for Si 2p, which we take for the doublet's centre).", "known_errors": "Our lab check was on bare and ended faces of Si, Ge, diamond and SiC, small organic molecules on Si and Ge, and bare III–V faces. r²SCAN missed 31 measured shifts between two lines of one element in one sample by 0.12 eV on average, or 25% of their mean size (HSE06 by 0.12 eV and PBEsol by 0.14 eV), and by 0.6 at most, and had the right sign in 24 of the 25 of 0.2 eV or more. It missed 6 distances between lines of unlike elements by 0.17 eV on average, or 0.06% (HSE06 by 0.16 eV and PBEsol by 0.24 eV), and by 0.3 at most. In a change of those from one species or surface to another it missed by 0.23 eV, or 25% of the changes' mean size. That met our own marks. On the molecules by which we chose the PAW files, r²SCAN's shifts differed on average from those of all-electron PySCF, whose whole core relaxes, by 0.05 eV for C (1%; 10 molecules; 0.03 eV in the final-state part alone), 0.03 eV for F (3%; 8 molecules; 0.01 eV in the final-state part alone) and 0.18 eV for Si (7%; 6 molecules; 0.11 eV in the final-state part alone). In tests on a few insulators and semiconductors, a line moved by 0.03 eV on average and 0.16 at most with the holes twice as far apart, at the same coverage (21 holes, in PBEsol); by 0.03 eV on average and 0.10 at most with a thicker slab (9 holes, in PBEsol); by 0.01 eV on average and 0.08 at most with a finer k-mesh (15 holes, in PBEsol); by 0.03 eV on average and 0.13 at most with a cutoff of 600 eV and exact projectors (9 holes, in r²SCAN). No shift of a surface species from a free molecule was checked against measurements, and such a one also has the error of the face's vacuum level. The lines are for this coverage, and include the field of the species in the other cells. In three PBEsol tests outside metals, a quarter of the coverage moved a line by 0.14 to 0.37 eV, or 14 to 27% of the species' change to the vacuum level. A line also depends on its structure: bonds 0.02 Å shorter moved one molecule's Hf 4f by 0.22 eV.", "substrate": {"about": "Its own lines are of a hole on one atom near the clean slab's middle, which is only 6 Å under its outermost atoms, moved by their initial-state shifts to the mean of that element's atoms there.", "binding_energy_eV": {"Si 2p3/2": {"r²SCAN": 104.93, "HSE06": 105.07, "PBEsol": 105.01}}, "standard_deviation_of_those_atoms'_levels_in_r²SCAN_eV": {"Si": 0.14}, "electronic_permittivity_in_the_slab's_middle_in_r²SCAN": 11.3, "change_of_the_vacuum_level_from_the_clean_face's_in_r²SCAN_eV": 0.14}, "lines": [{"line": "C 1s", "atom": "C1", "which_is": "C in CF2, bonded to 2 F, and to 2 Si of the surface", "atoms_like_it_with_itself": 1, "bond_lengths_ang": {"F": [1.39, 1.39], "surface Si": [1.92, 1.92]}, "height_over_the_clean_face's_outermost_heavy_atom_ang": -1.0, "binding_energy_eV": {"r²SCAN": 292.9, "HSE06": 293.09, "PBEsol": 292.87}, "shifts": [{"from": "free CF2's C bonded to 2 F", "eV": {"r²SCAN": -5.3, "HSE06": -5.48, "PBEsol": -5.24}, "initial-state_part_in_r²SCAN_eV": -0.88, "final-state_part_in_r²SCAN_eV": -4.42}], "in_r²SCAN": {"bader_charge_without_and_with_the_hole_e": [-0.05, -0.28], "species'_gain_of_bader_electrons_with_the_hole": 0.52, "correction_for_the_hole's_images_already_included_eV": 2.53}}, {"line": "F 1s", "atom": "F2", "which_is": "F in CF2, bonded to C", "atoms_like_it_with_itself": 2, "bond_lengths_ang": {"C": [1.39]}, "height_over_the_clean_face's_outermost_heavy_atom_ang": -0.1, "binding_energy_eV": {"r²SCAN": 691.44, "HSE06": 691.43, "PBEsol": 691.41}, "shifts": [{"from": "free CF2's F bonded to C", "eV": {"r²SCAN": -4.05, "HSE06": -4.04, "PBEsol": -4.12}, "initial-state_part_in_r²SCAN_eV": -1.18, "final-state_part_in_r²SCAN_eV": -2.87}], "in_r²SCAN": {"bader_charge_without_and_with_the_hole_e": [-0.66, 0.04], "species'_gain_of_bader_electrons_with_the_hole": 0.37, "correction_for_the_hole's_images_already_included_eV": 2.62}}, {"line": "Si 2p3/2", "atom": "Si3", "which_is": "surface Si bonded to Cl and 2 Si, and to C of the species", "atoms_like_it_with_itself": 2, "bond_lengths_ang": {"Cl": [2.04], "Si": [2.34, 2.34], "species C": [1.92]}, "height_over_the_clean_face's_outermost_heavy_atom_ang": -1.9, "binding_energy_eV": {"r²SCAN": 105.89, "HSE06": 106.03, "PBEsol": 105.85}, "shifts": [{"from": "the substrate's own line", "eV": {"r²SCAN": 0.97, "HSE06": 0.96, "PBEsol": 0.84}, "initial-state_part_in_r²SCAN_eV": 0.52, "final-state_part_in_r²SCAN_eV": 0.45}], "in_r²SCAN": {"bader_charge_without_and_with_the_hole_e": [1.26, 0.18], "correction_for_the_hole's_images_already_included_eV": 2.45}}], "agreement_of_the_functionals": {"shifts_whose_sign_they_agree_on": 3, "shifts_whose_sign_they_disagree_on": 0, "their_mean_span": "0.15 eV, or 4% of the shifts' mean size"}, "clean_face's_top_atoms'_binding_energies_in_r²SCAN_eV": ["Si bonded to Cl and 3 Si, 1.9 Å deep: 105.80", "Si bonded to 4 Si, 3.2 Å deep: 104.85"], "structure": {"about": "In Å, with z along the outward normal. The atoms with lines are numbered, and the rest of the species and the slab's nearest atoms follow.", "cell_ang": [[10.872, 0.0, 0.0], [0.0, 10.872, 0.0], [0.0, 0.0, 21.0]], "atoms": ["C1 0.00 0.00 0.00", "F2 -0.78 -0.79 0.83", "Si3 1.18 -1.18 -0.95", "F 0.78 0.78 0.84", "Si -1.18 1.18 -0.95", "Cl 2.15 -2.15 0.57", "Si -0.07 -2.69 -2.21", "Si 2.69 0.07 -2.22", "Cl -2.15 2.16 0.55", "Cl -1.34 -4.09 0.97", "Cl -4.09 -1.34 0.96", "Cl 1.34 4.09 0.96", "Cl 4.09 1.35 0.97", "Si 0.08 2.68 -2.22", "Si -2.68 -0.08 -2.22", "Si -1.86 -3.58 -0.95", "Si -3.57 -1.86 -0.95", "Si 1.86 3.57 -0.95", "Si 3.58 1.86 -0.95"]}, "run_times": ["the ground state of a slab in VASP, in PBEsol and then r²SCAN, with its answer to a field (83 atoms): 437 s on 16 vCPUs (Intel Xeon).", "the ground state of a slab in VASP, in PBEsol and then r²SCAN and then HSE06 (83 atoms): 429 s on 16 vCPUs (AMD EPYC).", "a core hole of a slab in VASP, in PBEsol and then r²SCAN, 3 runs (83 atoms): 193 to 252 s each on 16 vCPUs (AMD EPYC, Intel Xeon).", "a core hole of a slab in VASP, in PBEsol and then r²SCAN and then HSE06, 3 runs (83 atoms): 329 to 374 s each on 16 vCPUs (AMD EPYC, Intel Xeon)."]}